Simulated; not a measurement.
{"what": "Modifying a surface, as before an etch: N replaced by O, on bare TiN(100)", "coverage": "4 exchanges in the cell, which is 5.6 per nm², or 1/2 for each (1×1) cell of the unreconstructed face", "series": "The coverage changes, through 1, 2, 4, 6 and 8 in the cell.", "method": "Plane-wave PAW DFT in our DFT code, with a smooth cutoff centred on 570 eV, a shifted 4×4 mesh, a dipole correction, and Gaussian smearing of 0.2 eV, extrapolated to zero. Slabs and gases were relaxed in r²SCAN+rVV10. RPBE and rev-vdW-DF2 are single points on the r²SCAN+rVV10 structures and lattice, and of those only rev-vdW-DF2 has dispersion. The cell keeps the untreated lattice, so a modified layer can be strained. Energies have no zero-point, thermal or spin–orbit terms, and none is a barrier. Each slab's energy had a search for lower electronic states, spin-polarised ones included. Each gas is the lowest of a few shapes, in each functional's own lowest spin, which needn't be the measured ground state.", "starting_surface": "Ti₃₂N₃₂, over 71.4 Å². The slab was cut from the bulk crystal, with 4 atomic layers. The lowest 2 are held at the bulk's places.", "search": "Basin hopping with short anneals, on the learned potentials PET-MAD-XS and PET-MAD-S (1.6), which have no spin, tried 8,952 structures, with the added atoms on the surface, in its bonds and beneath it. The surface's own atoms could move, but none was added or lost beyond the exchange, which fixes only the net composition. A structure didn't count if a molecule had come off, if two like added atoms had bonded, if one lay among the held atoms, or if it stood over 6 Å above the starting top. DFT calculated 16 of them and relaxed 2, with PET-MAD-S choosing the optimiser's steps. DFT ranked them without spin, apart from the few that had a search for lower states, and then tried 2 of the others again with spin. The lowest in this cell needn't be the real surface's form, nor one that it can reach.", "known_errors": "This surface's values haven't been checked against measurements. On elemental metals, r²SCAN+rVV10 overbound 14 measured adatoms by a mean 12% of their bonds (0.41 eV), and RPBE erred by 5%. Against nine measured enthalpies of reactions among main-group gases, the bare electronic energies were off by a mean 2% (0.16 eV) in r²SCAN+rVV10, 8% in RPBE, 5% in rev-vdW-DF2 and 2% in HSE06. Against four of tungsten's fluorides, which also lack spin–orbit coupling, r²SCAN+rVV10 overbound by a mean 7% (0.9 eV). Removal energies haven't been checked against measurements, and aren't etch rates. They can jump by several eV between coverages, with how well the hole heals. Of about 1,600 whose remaining atoms another calculation also reached, a fifth were over 10% lower with the rest in its lowest known form. RPBE's removal energies can be far below the others'. In one test each on Si, TiN and HfO₂, relaxing the slabs in RPBE at its own volume raised them by 1, 5 and 19% (up to 0.65 eV), which closed under a fifth of that difference. A second search, twice as hard and from another seed, ended over 0.05 eV a cell above or below the first in 3 of 78 plain overlayers, and in 33 of 76 rebuilt layers. Those 33 differed by a median 3% of the mean reaction energy (0.04 eV), and four by over 10%. On the same structures and one k-point, VASP differed from our DFT code by a mean 0.7% in both 173 reaction energies (0.01 eV) and 100 removal energies (0.03 eV). We relaxed six structures on this face again in r²SCAN+rVV10, on a slab with two more free layers. That raised their mean reaction energies by 1 to 5% (0.05 to 0.13 eV), and moved their changes of the work function by at most 4%.", "lowest_structure_in_r²SCAN+rVV10": "The added atoms lie on the surface, and break none of its back bonds.", "reaction_energies_eV (negative is downhill)": [{"reaction": "N(surface) + H₂O(g) + 1/2 H₂(g) → O(surface) + NH₃(g)", "mean_from_the_starting_surface": {"r²SCAN+rVV10": -0.44, "RPBE": -0.39, "rev-vdW-DF2": -0.43}, "methods_on_its_sign": "they agree", "mean_from_2_to_4_in_the_cell": {"r²SCAN+rVV10": -0.36, "RPBE": -0.3, "rev-vdW-DF2": -0.35}}, {"reaction": "N(surface) + 1/2 O₂(g) → O(surface) + 1/2 N₂(g)", "mean_from_the_starting_surface": {"r²SCAN+rVV10": -1.93, "RPBE": -1.94, "rev-vdW-DF2": -2.01}, "methods_on_its_sign": "they agree"}], "taking_off_an_atom": {"about": "The energy to take one atom of the surface into the gas, alone or with ligands from within 5 Å. PET-MAD-S ranked up to 12 unlike atoms that have enough within that reach, mostly with only their own and the nearest others, and DFT relaxed what the easiest of those left behind. That had no further search, so each value is an upper bound on its reaction's energy in this cell. A lone atom was taken from a modified site. Bonds and moves are net changes, since a like atom can drop into the hole. Only these products were tried.", "from_this_surface": [{"leaves_as": "Ti(g)", "its_unpaired_electrons_in_r²SCAN+rVV10": 4, "energy_eV": {"r²SCAN+rVV10": 6.86, "RPBE": 6.45, "rev-vdW-DF2": 7.58}, "methods_on_the_sign": "they agree", "bonds_cut": {"Ti–N": 3, "Ti–O": 2}, "atoms_tried": 1, "largest_move_of_the_rest_Å": 0.15}, {"leaves_as": "TiO₂(g)", "its_unpaired_electrons_in_r²SCAN+rVV10": 0, "energy_eV": {"r²SCAN+rVV10": 10.68, "RPBE": 8.23, "rev-vdW-DF2": 10.2}, "methods_on_the_sign": "they agree", "bonds_cut": {"Ti–N": 3, "Ti–O": 8}, "its_ligands": "It had 2 of its 2 ligands already.", "atoms_tried": 1, "largest_move_of_the_rest_Å": 0.15}, {"leaves_as": "NO(g)", "its_unpaired_electrons_in_r²SCAN+rVV10": 1, "energy_eV": {"r²SCAN+rVV10": 11.03, "RPBE": 9.2, "rev-vdW-DF2": 10.56}, "methods_on_the_sign": "they agree", "bonds_cut": {"Ti–N": 5, "Ti–O": 5}, "its_ligands": "It had none of its 1 ligand, and took 1 from other atoms.", "atoms_tried": 1, "largest_move_of_the_rest_Å": 0.13, "doubts": ["Some of these results are doubtful; see the notes after them."], "notes_on_the_results": {"doubts": ["It's magnetic in r²SCAN+rVV10 (1.3 μB over all atoms) but hardly or not at all in RPBE, so that may be r²SCAN's known excess of magnetism."]}}], "from_the_starting_surface": [{"leaves_as": "Ti(g)", "its_unpaired_electrons_in_r²SCAN+rVV10": 4, "energy_eV": {"r²SCAN+rVV10": 8.52, "RPBE": 8.07, "rev-vdW-DF2": 9.17}, "methods_on_the_sign": "they agree", "bonds_cut": {"Ti–N": 5}, "atoms_tried": 1, "largest_move_of_the_rest_Å": 0.13}]}, "the_modified_layer": {"about": "All in r²SCAN+rVV10, as means over each group. For the surface's own atoms, two numbers are the values before and after the modification. Bonds are judged by distance. A back bond joins two of the starting surface's atoms, other than H and terminal groups, and counts as broken once it's 25% longer or another atom has gone into it. ICOHP (more negative for a stronger covalent bond, and not a bond energy) and the bond order ICOBI come from our DFT code's own, still provisional projection, and compare only between bonds of the same elements. Bader's charges are left out where their basins are in doubt. Löwdin's depend on the projection, and show only trends.", "added_atoms": [{"atoms": "4 O, bonded to 5 Ti", "height_over_those_Å": 0.57, "Bader_charge_e": -1.46, "Löwdin_charge_e": -0.86, "O–Ti": {"length_Å": 2.203, "ICOHP_eV": -2.39, "ICOBI": 0.32}}], "lowest_and_highest_added_atom_over_the_starting_top_Å": [0.0, 0.0], "mean_distance_to_the_nearest_like_added_atom_Å": {"O": 2.99}, "the_surface's_atoms": [{"atoms": "4 Ti, bonded to 1 O of the added atoms", "rise_Å": -0.06, "Bader_charge_e": [1.78, 1.79], "change_of_Löwdin_charge_e": 0.01, "back_bonds_an_atom": {"before": 6.0, "kept": 5.0, "lost_in_the_exchange": 1.0}, "kept_back_bonds": {"to": "N", "length_Å": [2.11, 2.095], "ICOHP_eV": [-3.11, -3.27], "ICOBI": [0.426, 0.456]}}, {"atoms": "8 Ti, bonded to 2 O of the added atoms", "rise_Å": 0.0, "Bader_charge_e": [1.84, 1.75], "change_of_Löwdin_charge_e": -0.04, "back_bonds_an_atom": {"before": 5.0, "kept": 3.0, "lost_in_the_exchange": 2.0}, "kept_back_bonds": {"to": "N", "length_Å": [2.075, 2.031], "ICOHP_eV": [-3.6, -3.86], "ICOBI": [0.596, 0.633]}}], "broken_back_bonds_in_the_cell": 0}, "levels_eV": {"work_function_before_and_after": {"r²SCAN+rVV10": [2.8, 2.44], "RPBE": [2.63, 2.27], "rev-vdW-DF2": [3.19, 2.89]}, "its_change": {"r²SCAN+rVV10": -0.36, "RPBE": -0.36, "rev-vdW-DF2": -0.3}}, "other_structures": {"others_that_r²SCAN+rVV10_relaxed_to_within_0.01_to_0.2_eV_a_cell": 0, "some_with_other_sites_or_bonds (which needn't be the next lowest)": [{"r²SCAN+rVV10_energy_above_this_one_eV_a_cell": 0.52, "added_atoms": "3 O bonded to 5 Ti; 1 O bonded to 6 Ti, with at least one of those over 0.6 Å above it. Broken bonds of the surface's own: 0."}]}, "structure": {"about": "Relaxed in r²SCAN+rVV10, in Cartesian Å, and without its 32 deepest atoms.", "cell": [[8.449, 0.0, 0.0], [0.0, 8.449, 0.0], [0.0, 0.0, 26.0]], "added": ["O 4.22 2.11 8.38", "O 2.11 0.00 8.38", "O 6.34 4.22 8.38", "O 0.00 6.34 8.38"], "others": ["N 6.34 0.00 8.46", "N 2.11 4.22 8.46", "N 4.22 6.34 8.46", "N 0.00 2.11 8.46", "Ti 2.19 6.26 8.23", "Ti 0.08 4.15 8.23", "Ti 8.37 0.08 8.23", "Ti 2.03 2.19 8.23", "Ti 4.30 8.37 8.23", "Ti 6.41 2.03 8.23", "Ti 4.15 4.30 8.23", "Ti 6.26 6.41 8.23", "Ti 2.11 4.23 6.25", "Ti 6.34 0.00 6.25", "Ti 0.00 2.11 6.25", "Ti 4.22 6.34 6.25", "N 2.11 6.34 6.24", "N 0.01 8.44 6.24", "N 2.12 2.11 6.24", "N 6.33 2.12 6.24", "N 4.23 4.22 6.24", "N 8.44 4.23 6.24", "N 4.22 0.01 6.24", "N 6.34 6.33 6.24", "Ti 6.34 4.22 6.16", "Ti 8.45 6.34 6.16", "Ti 2.11 0.00 6.16", "Ti 4.22 2.11 6.16"]}, "run_times": ["r²SCAN+rVV10 relaxation of the starting surface in our DFT code, with other functionals' single points (64 atoms): 906 s on 16 vCPUs (AMD EPYC).", "r²SCAN+rVV10 relaxations of a gas in our DFT code, with other functionals' single points, 8 runs (1 to 4 atoms): 29 to 800 s each on 8 vCPUs (AMD EPYC).", "relaxations with the treatment undone, on the learned potential PET-MAD-S (1.6): 45 s on 32 vCPUs (AMD EPYC).", "r²SCAN+rVV10 relaxations of the surfaces that products leave behind, in our DFT code, with other functionals' single points, 2 runs (61 to 63 atoms): 399 to 2,997 s each on 32 vCPUs (AMD EPYC, Intel Xeon).", "basin hopping on the learned potentials PET-MAD-XS and PET-MAD-S (1.6), 2 runs (64 atoms): 737 s each on 16 vCPUs (AMD EPYC).", "r²SCAN+rVV10 relaxations of a coverage's candidates in our DFT code, with other functionals' single points, 2 runs (64 atoms): 1,646 to 1,765 s each on 32 vCPUs (AMD EPYC, Intel Xeon)."]}